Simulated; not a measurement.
{"formula": "ZrPdSb", "space_group": "Pnma", "property": "surface energy and work function", "of": {"face": "(0 0 1)", "termination": "Pd, with Sb at 0.25 Å beneath it as cut"}, "method": {"name": "r²SCAN on a slab", "program": "dft", "known_error": "In our r²SCAN tests, work functions were 0.2 eV too low on average and up to 0.7 (37 faces of 16 crystals), and five elements' mean surface energies within 21% of measurement; compounds' are untested."}, "notes": ["The surface stress is rough: in our test on one face of a metal, it went from 0.8 to 1.9 N/m with the mesh and the thickness.", "The slab is bare and stoichiometric. A learned potential (PET-OMat) chose its cut and starting positions, from which r²SCAN relaxed it. A reconstruction may have been missed, and no other thickness was tried.", "The values leave out spin–orbit coupling."], "values": {"surface_energy_J_per_m2": 1.32, "work_function_eV": 4.24, "tensile_surface_stress_averaged_over_directions_N_per_m": 1.7, "outer_atoms_move_out_from_slab_middle_A": {"Pd": -0.18}}, "structure": {"cell": {"a": 6.837, "b": 4.339, "c": 7.974}, "sites": [["Zr", "4c", 0.0169, 0.25, 0.1969], ["Pd", "4c", 0.1646, 0.25, 0.5744], ["Sb", "4c", 0.2666, 0.25, 0.8949]], "relaxed_in": "r²SCAN", "starting_structure": "a measured one from the Crystallography Open Database", "slab": {"atoms": 24, "thickness_A": 15.9, "surface_cell": {"a": 4.34, "b": 6.84, "gamma": 90.0}}}, "ground_state": {"method": "r²SCAN", "program": "dft", "energy_above_hull_meV_per_atom": 29, "magnetic_order": "none"}, "notes_on_the_results": {"notes": ["The cut breaks 13.5 Pd–Sb (2.64 Å), 13.5 Zr–Pd (3.17 to 3.24 Å) and 6.7 Zr–Sb (2.95 Å) bonds per nm², for the two new faces together."]}, "run_times": {"this_property": ["The learned potential PET-OMat, first guess at the structure, which DFT may not use (12 atoms): 12 s on 4 vCPUs (AMD EPYC).", "The learned potential PET-OMat, screening and relaxations of candidate slabs, 3 runs (at most 112 atoms): from 43 s (1 face) to 4.1 min (13 faces) on 16 vCPUs (AMD EPYC), summing to 5.7 min.", "r²SCAN relaxation in a fixed cell, 3 runs (cell with vacuum): from 39 s (24 atoms, 45 k-points, 6 steps) to 70 s (48 atoms, 20 k-points, 5 steps) on 16 vCPUs (AMD EPYC), summing to 2.7 min.", "r²SCAN single point, 2 runs: 60 s (12 atoms, 875 k-points) and 1.8 min (48 atoms, 35 k-points, cell with vacuum) on 4 vCPUs (AMD EPYC 9R45).", "r²SCAN single point, 4 runs: from 18 s (12 atoms, 910 k-points) to 30 s (24 atoms, 104 k-points, cell with vacuum) on 16 vCPUs (AMD EPYC), summing to 98 s.", "Together these used 2.9 vCPU-hours.", "These runs were for 3 cuts of its faces together."]}}